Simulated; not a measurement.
{"formula": "La2MnCu3Ge4", "space_group": "P-4m2", "property": "relaxed structure and formation energy", "method": {"name": "r²SCAN", "program": "dft", "known_error": "On magnetic metals in our tests, it missed measured formation enthalpies by 0.08 eV per atom and volumes by 2% on average. Its competing phases and elements may have used any of our builds. Put on one zero, their energies agreed within 0.13 meV per atom in nine of ten, but about one magnetic run in fifty ended in another state."}, "notes": ["A learned potential took the relaxation's first steps, and DFT finished it. No distortion of lower symmetry was looked for, except any that an order of spins or orbitals brings, so the crystal may be unstable against one.", "The hull is built from a list of measured and predicted phases of these elements, in the same method. Most of those were relaxed by a learned potential and then loosely by DFT, which in a few left the potential's cell as it was.", "In our tests the cohesive energies of 22 transition metals missed by 0.4 eV per atom on average, and a compound carries its elements' errors in proportion.", "The states at the Fermi level are averaged over about 0.1 eV.", "A label such as Cu1 counts that element's sites, in the structure's order.", "The formation energy is relative to double hcp La, antiferromagnetic δ-Mn (lower in r²SCAN than its usual form), fcc Cu and diamond Ge.", "Our list of phases has no other structure of this formula, so none was compared.", "r²SCAN can give a metal moments that are too large, or that the real one lacks, and can choose the wrong order."], "structure": {"cell": {"a": 4.268, "c": 10.198}, "sites": [["La", "2g", 0, 0.5, 0.2565], ["Mn", "1a", 0, 0, 0], ["Cu", "1b", 0.5, 0.5, 0], ["Cu", "2g", 0, 0.5, 0.6237], ["Ge", "1c", 0.5, 0.5, 0.5], ["Ge", "1d", 0, 0, 0.5], ["Ge", "2g", 0, 0.5, 0.8644]], "relaxed_in": "r²SCAN", "before_relaxation": {"source": "a calculated one from the Alexandria database", "space_group": "P-4m2", "cell": {"a": 4.285, "c": 10.219}, "sites": [["La", "2g", 0, 0.5, 0.2545], ["Mn", "1a", 0, 0, 0], ["Cu", "1b", 0.5, 0.5, 0], ["Cu", "2g", 0, 0.5, 0.6264], ["Ge", "1c", 0.5, 0.5, 0.5], ["Ge", "1d", 0, 0, 0.5], ["Ge", "2g", 0, 0.5, 0.867]]}}, "values": {"formation_energy_eV_per_atom": -0.583, "energy_above_hull_meV_per_atom": 30, "cohesive_energy_eV_per_atom": 4.41, "band_gap_eV": 0.0, "states_at_fermi_level_per_eV_per_atom": 0.23, "unenhanced_sommerfeld_coefficient_mJ_per_K2_per_mol_of_atoms": 0.55, "density_g_per_cm3": 7.28, "volume_Å3_per_atom": 18.58, "magnetic_order": "ferromagnetic", "kind_of_order_is_decided_in_this_method": true, "net_moment_μB_per_formula_unit": 4.05, "dimensions_of_bonding": 3, "is_polar": false, "nearest_neighbours_Å": {"Cu–Ge": 2.45, "Mn–Ge": 2.54, "La–Cu": 3.26}, "neighbours": {"La": "6 Cu (4 at 3.26 and 2 at 3.38 Å), 8 Ge (4 at 3.26 and 4 at 3.27 Å) and 2 Mn at 3.38 Å", "Mn": "4 Ge at 2.54 Å, 4 Cu at 3.02 Å and 4 La at 3.38 Å", "Cu1": "4 Ge at 2.54 Å, 4 Mn at 3.02 Å and 4 La at 3.38 Å", "Cu2": "5 Ge (1 at 2.45 and 4 at 2.48 Å) and 4 La at 3.26 Å", "Ge1 and Ge2": "4 Cu at 2.48 Å, 4 Ge at 3.02 Å and 4 La at 3.27 Å", "Ge3": "3 Cu (1 at 2.45 and 2 at 2.54 Å), 2 Mn at 2.54 Å and 4 La at 3.26 Å"}, "shortest_distances_of_other_pairs_Å": {"Cu–Cu": 3.93}, "lowest_mixture_of_other_formulas": [{"formula": "LaCu2Ge2", "space_group": "I4/mmm", "share_of_atoms": 0.75, "formation_energy_eV_per_atom": -0.601, "structure_is_from": "the Materials Project"}, {"formula": "LaMn2Ge2", "space_group": "I4/mmm", "share_of_atoms": 0.25, "formation_energy_eV_per_atom": -0.653, "structure_is_from": "the Materials Project"}], "energy_above_that_mixture_meV_per_atom": 30}, "run_times": {"relaxation_and_ground_state": ["The learned potential PET-OMat, first guess at the structure, which DFT may not use (10 atoms): 10 s on 4 vCPUs (Intel Xeon).", "r²SCAN single point, 5 runs (10 atoms, spin-polarised): from 15 s (64 k-points) to 26 s (256 k-points, light settings) on 4 vCPUs (AMD EPYC), summing to 1.8 min.", "r²SCAN single point, 9 runs (spin-polarised): from 17 s (20 atoms, 96 k-points, light settings) to 51 s (40 atoms, 48 k-points, light settings) on 16 vCPUs (AMD EPYC), summing to 4.2 min.", "r²SCAN relaxation (10 atoms, 196 k-points, spin-polarised, 5 steps): 19 s on 16 vCPUs (AMD EPYC).", "r²SCAN single point with band energies (10 atoms, 512 k-points, bands at 126 k-points, spin-polarised): 37 s on 16 vCPUs (AMD EPYC).", "Together these used 89 vCPU-minutes."]}}